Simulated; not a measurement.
{"title": "Electromigration: the electrons' wind on dissolved Ge as it jumps into a vacancy of Mo", "method": "Plane-wave PAW DFT, at 570 eV with a Fermi–Dirac smearing of 0.1 eV and no spin–orbit coupling, in a cell of 64 sites at the cold lattice. r²SCAN relaxed this named jump's ends, from shaken starts, and its path, by a nudged elastic band of five images, and searched its start and top for lower electronic states. Other routes through the crystal weren't searched here. On a spline through that band, and with no further relaxation, 9 images (half of them by symmetry) gave self-consistent Hamiltonians on 5×5×5 k-points, which the program projected on s, p and d orbitals on 2×2×2. The highest energy is that of a parabola through the top three. The wind is from our own script, and not from that program. It sets each Hamiltonian into the infinite crystal, solves for the scattered waves at the Fermi level (broadened by 0.06 eV) to all orders, fills them as a current would with one relaxation time for all, and sums their work on the atom and its yielding neighbours. Between images it interpolates the Hamiltonians by a cubic, and takes more points of that wherever the force peaks. PBEsol, RPBE and LAK take the same path, scaled to each one's own volume of the crystal, and start from the same spin state. This is a jump in the bulk, whereas atoms in a thin line mostly move along its boundaries and faces. LAK's energies aren't given.", "our tests": "From cells of 64 sites to ones of 108 or 125, r²SCAN's K changed by 1 to 11% for the own atoms of Al, Cu and Mo, by 9 µΩ·cm (over half of a value near zero) for Rh's, and by 40% for Ni in NiAl. From about 100 sites to twice as many, it changed by 7% for that jump and by 4% for one of Al in CuAl2. Twice as many images changed it by 2% or less for Mn in Cu and Nb in Al3Nb, by 3 and 12 µΩ·cm (17% and nearly all, of values near zero) for Ir in IrAl and Rh in RhSi, and by 6 to 48% for Co in Cu, Rh, Ir, W and Co2Si, whose electronic state seems to switch on the way. A band of 11 images changed it by at most 5% in five crooked jumps, and twice the broadening raised Mo's by 11%. On unrelaxed jumps in PBEsol, a rough second route through the program's own linear response gave the force at the top within about 15% in Cu and Al and 35% in Mo. The single relaxation time is untested, and matters most where electrons and holes nearly cancel.", "lab check": "This method missed its lab check. Against 14 firmly measured effective charges times resistivities, nearly all in noble or simple metals, the main method had the wrong sign in 1 (sodium, whose cold cell distorted), and erred by a factor of 1.7 on average, with a wrong sign counted as tenfold. Against 14 less certain ones it had the wrong sign in 4, and the factor was 3.3. In transition metals its sign was wrong in 3 of 4. Most measurements include the direct force, and laboratories differ severalfold. We found none for Ru, Mo, Rh, Ir, W or a compound.", "host": {"formula": "Mo", "structure": "bcc", "space group": "Im-3m (229)", "a, b and c in r²SCAN, Å": [3.151, 3.151, 3.151]}, "jump": {"sites": "from the Mo site to another", "length, Å": 2.73, "in units of a, b and c": [0.5, 0.5, 0.5]}, "result": {"about": "K is the current's work over the whole jump, divided by the jump's length, the charge e and the current density. It's negative where the atom is pushed along the electrons' flow, towards the anode, and K over the metal's resistivity is the wind's part of this jump's effective charge Z*. The field's direct force isn't in it. An element's measured Z* combines all the jumps that carry it through the crystal, and a solute's also has the flow of vacancies around it.", "the wind's coefficient K, in µΩ·cm, for a current along the jump": {"r²SCAN": 64, "PBEsol": 60, "RPBE": 63, "LAK": 69}, "K with the Fermi level 0.05 eV lower and higher, in r²SCAN": [65, 62], "direction": "As calculated, with the current along the jump, the wind pushes it against the electrons' flow in each method, and their range is 14% of their mean. K's real sign may be the opposite, since this method often had the wrong sign against the few, uncertain measurements in transition metals.", "the size of its mean force at 10 MA/cm², in r²SCAN, eV/µm": 0.064, "the highest energy over the start, with no current, eV": {"r²SCAN": 0.36, "PBEsol": 0.3, "RPBE": 0.25}, "rates": {"about": "The common logarithm of (kT/h) exp(−E/kT), per second, for this jump once the vacancy is there, with the highest energy as E. The prefactor is assumed, so it may be a power of ten or two off. In our tests, larger cells changed such barriers by up to 7%, or by up to about 2.5 powers of ten at 105 °C.", "105 °C": {"r²SCAN": 8.1, "PBEsol": 8.9, "RPBE": 9.6}, "400 °C": {"r²SCAN": 10.5, "PBEsol": 10.9, "RPBE": 11.3}}}, "along the path, in r²SCAN": {"the atom's progress along the jump at each image, Å": [0.2, 0.49, 0.78, 1.07, 1.36, 1.66, 1.95, 2.24, 2.53], "energy at each image, eV": [0.0, 0.07, 0.21, 0.32, 0.36, 0.32, 0.21, 0.07, 0.0], "K in each stretch between images, µΩ·cm": [118, 77, 55, 50, 50, 56, 77, 117], "its nearest atoms in r²SCAN, Å": {"at the start": ["1 Mo at 2.69", "2 Mo at 2.70", "3 Mo at 2.80", "1 Mo at 2.95", "3 Mo at 2.99"], "at the top": ["6 Mo at 2.63"]}, "the whole defect's resistivity, µΩ·cm per at.%": {"by our script, with Ziman's formula, along the jump": {"at the start": 11.1, "at the middle image": 10.2}, "at the start, as a mean over directions": {"by that formula": 13.2, "by the program's own solver, in r²SCAN": 12.2}}}, "series": ["The electrons' wind on dissolved Ge in conductors for wiring", "The electrons' wind on atoms that jump 2.73 Å into a vacancy of Mo"], "structures, in r²SCAN": {"crystal": {"primitive vectors, Å": [[-1.5755, 1.5755, 1.5755], [1.5755, -1.5755, 1.5755], [1.5755, 1.5755, -1.5755]], "atoms, Å": ["Mo 0 0 0"], "supercell, in primitive vectors": [[4, 0, 0], [0, 4, 0], [0, 0, 4]]}, "the jump's two sites, Å": [[0.0, 0.0, 0.0], [1.5755, 1.5755, 1.5755]], "the atom and its nearest at the start, from its first site": ["Ge 0.116 0.115 0.117", "Mo 1.598 -1.579 1.598", "Mo -1.578 1.598 1.597", "Mo 1.598 1.599 -1.579", "Mo 1.576 -1.575 -1.574", "Mo -1.575 -1.577 1.576", "Mo -1.574 1.576 -1.574", "Mo -1.585 -1.585 -1.586", "Mo 3.104 0.018 0.018", "Mo 0.018 0.017 3.107", "Mo 0.018 3.105 0.017", "Mo -0.005 -3.121 -0.005", "Mo -0.005 -0.004 -3.122", "Mo -3.123 -0.004 -0.006", "Mo 3.145 0.01 3.144", "Mo 0.01 3.144 3.142", "Mo 3.144 3.145 0.011"], "the atom and its nearest at the top, from its first site": ["Ge 0.788 0.788 0.788", "Mo 1.596 -1.577 1.598", "Mo -0.021 3.153 -0.022", "Mo 3.154 -0.021 -0.021", "Mo -1.578 1.596 1.597", "Mo 1.598 1.598 -1.58", "Mo -0.022 -0.023 3.155", "Mo 0.011 3.142 3.14", "Mo 1.565 -1.566 -1.564", "Mo -1.566 -1.568 1.565", "Mo -1.566 1.566 -1.567", "Mo 3.142 0.01 3.142", "Mo 3.141 3.144 0.011", "Mo -0.004 -3.118 -0.004", "Mo -0.005 -0.005 -3.118", "Mo -3.118 -0.004 -0.006", "Mo 4.694 1.58 1.581", "Mo 1.58 4.694 1.58", "Mo 1.581 1.58 4.694", "Mo -1.578 -1.576 -1.578", "Mo 3.153 3.152 3.154"]}, "run_times": ["r²SCAN relaxation of the perfect crystal (1 atoms): 5 s on 8 vCPUs (AMD EPYC).", "r²SCAN relaxations and nudged elastic band in the DFT code (63 atoms): 2,692 s on 16 vCPUs (AMD EPYC).", "r²SCAN single points along a jump, with their models in local orbitals, in the DFT code (63 atoms): 659 s on 16 vCPUs (AMD EPYC).", "PBEsol stresses of the perfect crystal, for its volume, in the DFT code (1 atoms): 10 s on 8 vCPUs (AMD EPYC).", "PBEsol single points along a jump, with their models in local orbitals, in the DFT code (63 atoms): 1,453 s on 16 vCPUs (Intel Xeon).", "RPBE stresses of the perfect crystal, for its volume, in the DFT code (1 atoms): 6 s on 8 vCPUs (AMD EPYC).", "RPBE single points along a jump, with their models in local orbitals, in the DFT code (63 atoms): 751 s on 16 vCPUs (Intel Xeon 6975P-C).", "LAK stresses of the perfect crystal, for its volume, in the DFT code (1 atoms): 7 s on 8 vCPUs (AMD EPYC).", "LAK single points along a jump, with their models in local orbitals, in the DFT code (63 atoms): 1,273 s on 16 vCPUs (Intel Xeon).", "r²SCAN residual resistivity in the DFT code (63 atoms): 146 s on 16 vCPUs (Intel Xeon 6975P-C)."]}